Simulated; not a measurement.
{"formula": "La4Co2Cu", "space_group": "Cmcm", "property": "relaxed structure and formation energy", "method": {"name": "r²SCAN", "program": "dft", "known_error": "On alloys and other crystals with few anions or none in our tests, it missed measured formation enthalpies by 0.05 eV per atom and volumes by 1.5% on average. Its competing phases and elements may have used any of our builds. Put on one zero, their energies agreed within 0.13 meV per atom in nine of ten, but about one magnetic run in fifty ended in another state."}, "notes": ["A learned potential took the relaxation's first steps, and DFT finished it. No distortion of lower symmetry was looked for, except any that an order of spins or orbitals brings, so the crystal may be unstable against one.", "The hull is built from a list of measured and predicted phases of these elements, in the same method. Most of those were relaxed by a learned potential and then loosely by DFT, which in a few left the potential's cell as it was.", "In our tests the cohesive energies of 22 transition metals missed by 0.4 eV per atom on average, and a compound carries its elements' errors in proportion.", "The states at the Fermi level are averaged over about 0.1 eV.", "A label such as La1 counts that element's sites, in the structure's order.", "The formation energy is relative to double hcp La, ferromagnetic fcc Co (lower in r²SCAN than its usual form) and fcc Cu.", "Our list of phases has no other structure of this formula, so none was compared.", "r²SCAN puts the magnetic metals Cr, Fe and Co too low in energy beside many of their compounds, so one that has been made can seem unstable, most of all where that element is among its competing phases. In our tests, the formation energies of CoSb, Co₂P, Zr₂Co, HfCo₂, FeGe, FeSi and Cr₃Si lay about 0.1 to 0.2 eV per atom above measured ones, but those of Pt's alloys with Cr or Fe (CrPt₃, FePt, FePt₃ and Fe₃Pt) lay about as far below."], "values": {"formation_energy_eV_per_atom": 0.047, "energy_above_hull_meV_per_atom": 138, "cohesive_energy_eV_per_atom": 4.11, "band_gap_eV": 0.0, "states_at_fermi_level_per_eV_per_atom": 0.83, "unenhanced_sommerfeld_coefficient_mJ_per_K2_per_mol_of_atoms": 1.95, "density_g_per_cm3": 6.66, "volume_Å3_per_atom": 26.27, "magnetic_order": "none", "dimensions_of_bonding": 3, "is_polar": false, "nearest_neighbours_Å": {"La–Co": 2.64, "La–Cu": 3.09}, "neighbours": {"La1": "4 Co at 2.81 Å, 2 Cu at 3.71 Å and 10 La (2 at 3.85, 4 at 3.93 and 4 at 4.03 Å)", "La2": "2 Co at 2.64 Å (139° apart), 2 Cu at 3.09 Å and 8 La (4 at 3.99 and 4 at 4.03 Å)", "La3": "3 Co (1 at 2.72 and 2 at 2.89 Å), 2 Cu at 3.15 Å and 8 La at 3.67 to 3.99 Å", "Co": "6 La at 2.64 to 2.89 Å [octahedron, angles 82 to 96°]", "Cu": "8 La (2 at 3.09, 4 at 3.15 and 2 at 3.71 Å)"}, "shortest_distances_of_other_pairs_Å": {"Co–Co": 3.76}, "lowest_mixture_of_other_formulas": [{"formula": "LaCo", "space_group": "P6_3/mmc", "share_of_atoms": 0.476, "formation_energy_eV_per_atom": -0.07, "structure_is_from": "our own calculations"}, {"formula": "LaCu", "space_group": "Pnma", "share_of_atoms": 0.286, "formation_energy_eV_per_atom": -0.162, "structure_is_from": "the Materials Project"}, {"formula": "La4Co", "space_group": "I4_1/amd", "share_of_atoms": 0.238, "formation_energy_eV_per_atom": -0.05, "structure_is_from": "Alexandria"}], "energy_above_that_mixture_meV_per_atom": 138}, "structure": {"cell": {"a": 4.178, "b": 13.081, "c": 13.457}, "sites": [["La", "4a", 0, 0, 0], ["La", "4c", 0, 0.4447, 0.25], ["La", "8f", 0, 0.272, 0.6099], ["Co", "8f", 0, 0.3735, 0.0661], ["Cu", "4c", 0, 0.119, 0.25]], "relaxed_in": "r²SCAN", "before_relaxation": {"source": "a calculated one from the Alexandria database", "space_group": "Cmcm", "cell": {"a": 4.1, "b": 13.299, "c": 13.715}, "sites": [["La", "4a", 0, 0, 0], ["La", "4c", 0, 0.4439, 0.25], ["La", "8f", 0, 0.2707, 0.6109], ["Co", "8f", 0, 0.3701, 0.0662], ["Cu", "4c", 0, 0.1171, 0.25]]}}, "notes_on_the_results": {"notes": ["No lower state came from starting with parallel or opposed spins."]}, "run_times": {"relaxation_and_ground_state": ["The learned potential PET-OMat, first guess at the structure, which DFT may not use (14 atoms): 11 s on 4 vCPUs (AMD EPYC).", "r²SCAN single point, 2 runs (14 atoms): 47 s (180 k-points, light settings) and 2.2 min (24 k-points, spin-polarised) on 4 vCPUs (Intel Xeon).", "r²SCAN single point, 17 runs: from 14 s (14 atoms, 180 k-points, spin-polarised, light settings) to 1.7 min (28 atoms, 90 k-points, spin-polarised, light settings) on 16 vCPUs, summing to 12 min.", "r²SCAN relaxation (14 atoms, 108 k-points, 7 steps): 32 s on 16 vCPUs (Intel Xeon).", "r²SCAN single point with band energies (14 atoms, 180 k-points, bands at 130 k-points): 21 s on 16 vCPUs (AMD EPYC).", "Together these used 3.6 vCPU-hours."]}}